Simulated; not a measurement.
{"formula": "K3TmSb2O6", "space_group": "P-3m1", "property": "orbital make-up of the electronic states", "method": {"name": "r²SCAN, with Löwdin's projections of the states", "program": "our DFT code", "known_error": "In our tests on 61 crystals, our DFT code and VASP agreed within 0.05 eV on a centre and 1 point on a share nine times in ten, but another choice of orbitals often changes a share by 10 to 60% of itself, and typically moves a centre by 0.1 eV, or by 0.3 for an early metal's d and 0.7 for a metal's p."}, "notes": ["Our DFT code projects the states on free atoms' orbitals, made orthogonal by Löwdin's method, and our own script averages over energy, so counts and shares are approximate.", "A shell's centre is the mean energy of the middle 80% of its filled states, over all its element's atoms, and its marks are the means around their 10% and 90% points. Its count includes its share of the bonds, so a formally empty shell has one too.", "What a shell has below the lowest energy that is counted, as in the 2s bands of N, O and F, is left out, so its count can be short.", "Energies are from the valence-band top, and states are counted down to −12 eV, or −17 for K 3p and Sb 5s. A shell may have gaps between its marks, so its centre is a mean and needn't be a level. Weight in a distant band can pull a mark far out, and the centre too.", "The shares of the highest filled and the lowest empty state are means over any states that are degenerate with them. Those within 0.3 eV can differ, since a flatter band nearby can outweigh that state.", "The rest of the states lies in shells that aren't named, such as most elements' outer s, or in no orbital, as between the atoms. Most metals' empty p shells aren't projected on, so their neighbours' counts and shares take in part of that weight.", "The d shell of Tm is wide enough to take in part of the neighbours' states, so its weight in the filled states can be too high.", "These states are calculated without spin–orbit coupling, which would split Sb 5p.", "The remaining notes are on the crystal's structure and ground state.", "Tm is calculated as trivalent, with its 4f electrons held in the core, so their moment and levels are left out. Its PAW file is pslibrary's, regenerated with an added f projector that was set by agreement with VASP.", "Tm's empty 4f level may really lie below the conduction band, and narrow the gap.", "The gap in r²SCAN is usually too narrow, unless a real 4f level lies inside it.", "The ground state's values with spin–orbit coupling are our DFT code's without it, plus the changes that VASP finds in r²SCAN, since our DFT code can't add it with our PAW files that hold 4f electrons in the core."], "structure": {"cell": {"a": 5.997, "c": 7.068}, "sites": [["K", "1a", 0, 0, 0], ["K", "2d", "1/3", "2/3", 0.3536], ["Tm", "1b", 0, 0, 0.5], ["Sb", "2d", "1/3", "2/3", 0.8206], ["O", "6i", 0.1712, 0.8288, 0.687]], "relaxed_in": "r²SCAN", "starting_structure": "a calculated one from the Alexandria database"}, "values": {"filled_shells": {"K 3p": {"electrons_per_atom": 6.0, "centre_eV": -12.37, "lower_mark_eV": -12.6, "upper_mark_eV": -12.3}, "Tm 5d": {"electrons_per_atom": 1.3, "centre_eV": -2.71, "lower_mark_eV": -4.8, "upper_mark_eV": -1.1}, "Sb 5s": {"electrons_per_atom": 1.3, "centre_eV": -6.4, "lower_mark_eV": -7.8, "upper_mark_eV": -0.6}, "Sb 5p": {"electrons_per_atom": 1.8, "centre_eV": -3.11, "lower_mark_eV": -4.2, "upper_mark_eV": -0.7}, "O 2p": {"electrons_per_atom": 5.1, "centre_eV": -2.09, "lower_mark_eV": -4.6, "upper_mark_eV": -0.8}}, "shares_within_0.3_eV_of_the_valence_band_top_percent": {"O 2p": 61, "Sb 5p": 17, "Sb 5s": 15, "Tm 5d": 1, "the rest": 5}, "shares_within_0.3_eV_of_the_conduction_band_bottom_percent": {"Sb 5p": 46, "O 2p": 17, "Tm 5d": 2, "Sb 5s": 1, "the rest": 35}, "shares_of_the_highest_filled_state_percent": {"O 2p": 56, "Sb 5p": 21, "Sb 5s": 18, "the rest": 5}, "shares_of_the_lowest_empty_state_percent": {"Sb 5p": 45, "O 2p": 15, "Tm 5d": 2, "the rest": 38}}, "ground_state": {"method": "r²SCAN", "program": "our DFT code", "energy_above_hull_meV_per_atom": 0, "magnetic_order_without_4f_moments": "none"}, "notes_on_the_results": {"notes": ["The highest energy at which K 3p holds most of the states is −12.20 eV, and the next band begins 4.10 eV above that."]}, "run_times": {"this_property": ["Our DFT code, r²SCAN single point with density of states (12 atoms, 100 k-points, 968-point k-mesh for the density of states): 24 s on 16 vCPUs (Intel Xeon)."]}}